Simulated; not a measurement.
{"material": "Nb₃Sn on AlGaN₂(000-1)", "family": "contacts to nitride semiconductors", "design": {"semiconductor": "AlGaN2", "face": "(000-1)", "contact": "Nb3Sn"}, "name": "Nb₃Sn on AlGaN₂(000-1)", "semiconductor": "AlGaN2", "semiconductor_face": "(000-1)", "contact": "Nb3Sn", "contact_structure": "relaxed from COD 1523423", "contact_space_group": "Pm-3n", "spin": "none, so any magnetic order is left out", "terminating_element": null, "segregated_element": null, "method": "Periodic cells of alternating semiconductor and contact, each with two interfaces and its own orientation of the contact, which takes the strain. The learned potential PET-MAD chose each cell's endings and arrangement. Our DFT code then relaxed all but the semiconductor's middle in r²SCAN (PAW, 480 eV). A barrier joins r²SCAN's Fermi level to the bulk's HSE06 band edges through the electrostatic potential in that middle, with spin–orbit coupling in the valence edge. It is the named face's, and the interface energy is the mean of that face's and the opposite one's. The interface energy is against the bulk semiconductor and the strained contact, whose strain energy is the learned potential's, at the chemical potentials given, which are in the middle of any range that is left free, and against the pure element for any added atoms. That with no reservoir has each cell at the potentials that favour it least, of those that the two crystals allow with the difference between the two mixed elements held as given. A relaxation has settled once its forces are under 0.12 eV/Å and the next step promises under 0.03 eV, or once they are under 0.35 eV/Å and two steps have gained under 0.03 eV.", "check_against_measurements": {"summary": "This method failed its comparison with measurements on such contacts. Against published electron barriers of 13 contacts on GaN and AlN, it was 1.16 eV off (root mean square), though studies of n-type and p-type layers differ by more than that among themselves. Within one study, the difference between two contacts was 1.00 eV off, which is worse than the 0.42 eV of predicting none. AlGaN₂, BN, most compounds and interface energies are unchecked. That comparison came before the search was made to favour stoichiometric faces, and a rerun of most of its cases was still worse than predicting none. The calculated gaps of GaN and AlN are 3.15 and 5.61 eV, against a measured 3.43 (Liu et al., MRS Proceedings) and 6.02 (Physical Review B 82, 075208, 2010). So these values are this method's, and aren't known to be a real contact's.", "properties": {}}, "notes": ["across this face the ordered alloy is a stack of pure planes, and each face is tried with only three of its four endings, so which parent compound's layer the contact meets, and a surplus of up to a plane, needn't be a preference", "on this polar face the barrier is rough, as the potential's slope in the semiconductor's middle is followed in a straight line to the face", "every interface is clean and at 0 K; the search lets the outer 3 to 4 Å of each crystal mix, which for a reactive metal can take up most or all of the contact, as that may be only 11 Å thick", "the search is short and can miss the lowest arrangement, and the barriers have no image lowering or band bending", "the k-mesh is shifted to leave out the zone's centre, so states at a band's very edge aren't sampled; a negative barrier means that the Fermi level lies in the band, and its size is rough", "VASP supplied the band edges' small steps from the k-mesh to the true extrema, and the spin–orbit shift", "the two mixed elements' chemical potentials differ as the energies of formation of AlN and GaN do, or as nearly as the contact allows", "in choosing the cells, any more or less N than a stoichiometric face has was priced at whichever end of the semiconductor's range of chemical potentials favours it least", "AlGaN₂ is an ordered crystal, which stands for the alloy with equal parts", "the search could add or remove outer atoms, so the element that meets the contact needn't be the one that usually ends this face"], "caution": "Some of these results are doubtful; see the notes after them.", "electron_barrier_eV": 1.09, "hole_barrier_eV": 3.09, "hse06_band_gap_eV": 4.18, "interface_energy_J_per_m2": 0.58, "interface_energy_with_no_reservoir_J_per_m2": 1.26, "values_are": "means over the cells", "cells_without_a_result": 0, "barrier_standard_error_eV": 0.27, "barrier_standard_error_is": "from the 0.27 eV by which such a contact's cells usually scatter", "chemical_potentials_against_the_elements_eV": {"Al": -2.6, "Ga": -0.65, "N": -0.65, "Nb": -0.17, "Sn": -0.51}, "cells": [{"contact_face": "(210)", "contact_strains_percent": [6.1, 2.7], "area_angstrom2": 68.5, "formula": "Al32Ga32N72Nb37Sn11", "electron_barrier_eV": 1.09, "hole_barrier_eV": 3.09, "interface_energy_J_per_m2": 0.58, "rough_electron_barrier_at_the_opposite_face_eV": 1.49, "k_mesh": [6, 2, 1], "largest_force_eV_per_angstrom": 0.099, "relaxation_settled": true, "thickest_mixed_layer_angstrom": 1.8, "contact_atoms": 48, "contact_atoms_over_3.6_angstrom_from_the_semiconductors": 22, "structure_from_the_learned_potential": {"lattice_angstrom": [[4.718, 2.724, 0.0], [-6.291, 10.896, 0.0], [-0.382, -3.013, 35.187]], "species": ["Nb", "Sn", "Nb", "Nb", "Nb", "Nb", "Sn", "N", "Nb", "Sn", "Nb", "N", "Nb", "Nb", "Nb", "Nb", "N", "N", "Nb", "N", "N", "N", "Ga", "Ga", "Ga", "Ga", "Ga", "N", "N", "N", "Ga", "N", "N", "Ga", "N", "N", "N", "Ga", "Al", "Al", "Al", "Al", "Al", "Al", "Al", "Al", "N", "N", "N", "N", "N", "N", "N", "N", "Ga", "Ga", "Ga", "Ga", "Ga", "Ga", "Ga", "Ga", "N", "N", "N", "N", "N", "N", "N", "N", "Al", "Al", "Al", "Al", "Al", "Al", "Al", "Al", "N", "N", "N", "N", "N", "N", "N", "N", "Ga", "Ga", "Ga", "Ga", "Ga", "Ga", "Ga", "Ga", "N", "N", "N", "N", "N", "N", "N", "N", "Al", "Al", "Al", "Al", "Al", "Al", "Al", "Al", "N", "N", "N", "N", "N", "N", "N", "N", "Ga", "Ga", "Ga", "Ga", "Ga", "Ga", "Ga", "Ga", "N", "N", "N", "N", "N", "N", "N", "N", "Al", "Al", "Al", "Al", "Al", "Al", "Al", "Al", "N", "N", "N", "N", "N", "N", "N", "N", "Nb", "Nb", "Nb", "Nb", "Nb", "Nb", "Sn", "N", "Sn", "Nb", "Nb", "Nb", "Nb", "Sn", "Nb", "Nb", "Sn", "Nb", "Nb", "Nb", "Nb", "Sn", "Nb", "Nb", "Sn", "Nb", "Nb", "Nb", "Nb", "Sn", "Nb", "Nb", "Sn", "Nb"], "cartesian_positions_angstrom": [[-1.422, 10.053, -13.643], [0.423, 3.956, -13.622], [2.046, 1.319, -13.445], [-3.796, 8.729, -13.531], [-1.194, 6.565, -13.505], [3.542, 4.208, -12.912], [0.805, 8.523, -12.721], [2.964, 2.552, -11.775], [-6.037, 10.542, -11.272], [-3.073, 10.577, -11.363], [-1.45, 4.085, -11.376], [-1.336, 6.14, -11.392], [0.716, 5.736, -11.185], [1.111, 2.491, -11.001], [-1.565, 8.137, -10.947], [-0.075, 10.817, -10.8], [0.228, 3.991, -10.0], [0.881, 0.945, -9.855], [-3.007, 5.956, -9.993], [1.889, 6.576, -9.809], [-0.323, 9.022, -9.669], [-3.104, 8.189, -9.66], [0.034, 3.694, -8.074], [-4.764, 11.755, -8.017], [-3.173, 8.984, -7.888], [1.62, 6.352, -7.919], [-0.119, 9.122, -7.748], [-3.167, 5.467, -7.319], [-3.148, 10.875, -7.438], [1.555, 2.707, -7.35], [-1.547, 11.773, -8.239], [0.049, 5.451, -7.277], [-1.5, 2.745, -7.324], [3.176, 3.612, -7.6], [-6.284, 10.815, -7.285], [-4.79, 8.207, -7.211], [-1.606, 8.152, -7.134], [-1.503, 6.41, -7.908], [-0.027, 10.916, -5.343], [-3.141, 10.894, -5.456], [1.577, 8.188, -5.378], [-1.586, 8.169, -5.289], [3.171, 5.476, -5.373], [0.02, 5.451, -5.371], [0.021, -0.047, -5.376], [1.551, 2.702, -5.393], [-1.604, 11.792, -4.8], [-4.716, 11.792, -4.85], [0.007, 9.086, -4.804], [-3.164, 9.1, -4.811], [1.592, 6.363, -4.835], [-1.562, 6.336, -4.805], [3.145, 3.63, -4.885], [0.015, 3.634, -4.819], [-1.573, 11.804, -2.846], [-4.718, 11.804, -2.846], [0.0, 9.08, -2.846], [-3.145, 9.08, -2.846], [1.573, 6.356, -2.846], [-1.573, 6.356, -2.846], [3.145, 3.632, -2.846], [0.0, 3.632, -2.846], [0.0, 10.896, -2.178], [-3.145, 10.896, -2.178], [1.573, 8.172, -2.178], [-1.573, 8.172, -2.178], [3.145, 5.448, -2.178], [0.0, 5.448, -2.178], [0.0, 0.0, -2.178], [1.573, 2.724, -2.178], [0.0, 10.896, -0.286], [-3.145, 10.896, -0.286], [1.573, 8.172, -0.286], [-1.573, 8.172, -0.286], [3.145, 5.448, -0.286], [0.0, 5.448, -0.286], [0.0, 0.0, -0.286], [1.573, 2.724, -0.286], [-1.573, 11.804, 0.286], [-4.718, 11.804, 0.286], [0.0, 9.08, 0.286], [-3.145, 9.08, 0.286], [1.573, 6.356, 0.286], [-1.573, 6.356, 0.286], [3.145, 3.632, 0.286], [0.0, 3.632, 0.286], [-1.573, 11.804, 2.252], [-4.718, 11.804, 2.252], [0.0, 9.08, 2.252], [-3.145, 9.08, 2.252], [1.573, 6.356, 2.252], [-1.573, 6.356, 2.252], [3.145, 3.632, 2.252], [0.0, 3.632, 2.252], [0.0, 10.896, 2.919], [-3.145, 10.896, 2.919], [1.573, 8.172, 2.919], [-1.573, 8.172, 2.919], [3.145, 5.448, 2.919], [0.0, 5.448, 2.919], [0.0, 0.0, 2.919], [1.573, 2.724, 2.919], [0.005, 10.894, 4.804], [-3.144, 10.896, 4.798], [1.576, 8.17, 4.808], [-1.569, 8.17, 4.809], [3.142, 5.453, 4.809], [0.003, 5.454, 4.803], [-0.001, -0.002, 4.793], [1.57, 2.725, 4.797], [-1.572, 11.802, 5.386], [-4.723, 11.801, 5.383], [0.004, 9.077, 5.401], [-3.143, 9.084, 5.395], [1.567, 6.359, 5.415], [-1.57, 6.352, 5.411], [3.144, 3.626, 5.379], [0.001, 3.64, 5.387], [1.555, 0.906, 7.32], [-1.568, 11.806, 7.326], [3.146, 3.615, 7.316], [-0.002, 3.651, 7.329], [-3.144, 9.1, 7.341], [-1.563, 6.34, 7.366], [0.009, 9.076, 7.351], [1.565, 6.365, 7.379], [-1.559, 2.705, 7.97], [-4.711, 8.176, 8.006], [1.559, 2.717, 8.002], [-1.586, 8.168, 8.023], [-3.153, 10.934, 8.026], [-1.576, 13.609, 8.031], [-3.142, 5.468, 8.076], [0.005, 5.438, 8.102], [3.162, 5.393, 9.817], [-4.695, 8.165, 9.859], [1.533, 2.716, 9.851], [-1.595, 8.146, 9.874], [-3.172, 11.022, 9.889], [4.674, 2.706, 9.9], [-3.142, 5.459, 9.964], [0.096, 5.43, 10.01], [3.096, 3.581, 10.449], [1.697, 6.367, 10.46], [-0.058, 9.075, 10.51], [-3.173, 9.204, 10.48], [-1.507, 11.779, 10.558], [1.482, 0.917, 10.592], [-0.026, 3.56, 10.593], [-1.498, 6.359, 10.653], [-1.752, 9.894, 12.134], [-4.8, 9.992, 12.22], [-1.71, 4.002, 12.286], [0.76, 2.236, 12.478], [3.127, 3.852, 12.534], [-0.781, 7.232, 12.596], [-3.639, 7.41, 12.768], [1.162, 7.122, 13.141], [-3.032, 11.96, 13.689], [0.734, 5.306, 14.089], [-2.469, 5.512, 14.572], [-5.708, 11.099, 14.686], [-3.015, 9.207, 14.852], [-0.937, 2.839, 14.838], [-0.716, 10.506, 14.877], [1.97, 3.161, 15.295], [-0.63, 7.6, 15.83], [-3.099, 11.958, 16.591], [-3.331, 6.84, 16.979], [1.796, 6.101, 16.963], [-0.521, 4.773, 16.984], [-4.84, 9.547, 17.141], [-0.1, 1.267, 17.107], [-1.852, 9.796, 17.63], [1.901, 3.245, 18.193], [-0.668, 7.699, 18.802], [-0.846, 2.522, 19.273], [-1.96, 12.666, 19.407], [-4.271, 11.32, 19.446], [-2.379, 5.201, 19.281], [-3.858, 7.916, 19.417], [0.626, 5.472, 19.702], [-1.824, 9.902, 20.589], [1.788, 3.267, 21.111]]}, "structure_relaxed_in_r2scan": {"lattice_angstrom": [[4.718, 2.724, 0.0], [-6.291, 10.896, 0.0], [-0.4, -2.933, 35.225]], "species": ["Nb", "Sn", "Nb", "Nb", "Nb", "Nb", "Sn", "N", "Nb", "Sn", "Nb", "N", "Nb", "Nb", "Nb", "Nb", "N", "N", "Nb", "N", "N", "N", "Ga", "Ga", "Ga", "Ga", "Ga", "N", "N", "N", "Ga", "N", "N", "Ga", "N", "N", "N", "Ga", "Al", "Al", "Al", "Al", "Al", "Al", "Al", "Al", "N", "N", "N", "N", "N", "N", "N", "N", "Ga", "Ga", "Ga", "Ga", "Ga", "Ga", "Ga", "Ga", "N", "N", "N", "N", "N", "N", "N", "N", "Al", "Al", "Al", "Al", "Al", "Al", "Al", "Al", "N", "N", "N", "N", "N", "N", "N", "N", "Ga", "Ga", "Ga", "Ga", "Ga", "Ga", "Ga", "Ga", "N", "N", "N", "N", "N", "N", "N", "N", "Al", "Al", "Al", "Al", "Al", "Al", "Al", "Al", "N", "N", "N", "N", "N", "N", "N", "N", "Ga", "Ga", "Ga", "Ga", "Ga", "Ga", "Ga", "Ga", "N", "N", "N", "N", "N", "N", "N", "N", "Al", "Al", "Al", "Al", "Al", "Al", "Al", "Al", "N", "N", "N", "N", "N", "N", "N", "N", "Nb", "Nb", "Nb", "Nb", "Nb", "Nb", "Sn", "N", "Sn", "Nb", "Nb", "Nb", "Nb", "Sn", "Nb", "Nb", "Sn", "Nb", "Nb", "Nb", "Nb", "Sn", "Nb", "Nb", "Sn", "Nb", "Nb", "Nb", "Nb", "Sn", "Nb", "Nb", "Sn", "Nb"], "cartesian_positions_angstrom": [[-1.476, 10.074, -13.765], [0.382, 3.95, -13.623], [2.033, 1.37, -13.505], [-3.813, 8.671, -13.641], [-1.271, 6.516, -13.531], [3.544, 4.176, -12.923], [0.704, 8.486, -12.719], [2.925, 2.486, -11.824], [-6.068, 10.553, -11.281], [-3.114, 10.499, -11.482], [-1.524, 4.043, -11.398], [-1.505, 6.091, -11.483], [0.611, 5.849, -11.16], [1.05, 2.528, -11.007], [-1.578, 8.098, -10.89], [-0.105, 10.804, -10.892], [0.132, 3.98, -10.004], [0.877, 0.945, -9.88], [-3.136, 5.942, -10.009], [1.85, 6.576, -9.752], [-0.412, 9.084, -9.642], [-3.171, 8.105, -9.645], [0.036, 3.705, -8.078], [-4.757, 11.752, -8.051], [-3.171, 8.961, -7.913], [1.629, 6.365, -7.885], [-0.123, 9.133, -7.731], [-3.152, 5.497, -7.303], [-3.147, 10.863, -7.441], [1.571, 2.711, -7.358], [-1.536, 11.779, -8.252], [0.061, 5.449, -7.255], [-1.484, 2.744, -7.293], [3.192, 3.622, -7.656], [-6.275, 10.83, -7.279], [-4.793, 8.218, -7.194], [-1.607, 8.137, -7.136], [-1.464, 6.411, -7.994], [-0.024, 10.92, -5.346], [-3.135, 10.892, -5.477], [1.584, 8.198, -5.392], [-1.585, 8.163, -5.304], [3.175, 5.47, -5.373], [0.018, 5.454, -5.377], [0.024, -0.04, -5.387], [1.559, 2.706, -5.41], [-1.602, 11.797, -4.79], [-4.709, 11.796, -4.839], [0.008, 9.087, -4.789], [-3.157, 9.1, -4.794], [1.595, 6.37, -4.819], [-1.558, 6.34, -4.781], [3.148, 3.629, -4.851], [0.021, 3.634, -4.804], [-1.573, 11.804, -2.846], [-4.718, 11.804, -2.846], [0.0, 9.08, -2.846], [-3.145, 9.08, -2.846], [1.573, 6.356, -2.846], [-1.573, 6.356, -2.846], [3.145, 3.632, -2.846], [0.0, 3.632, -2.846], [0.0, 10.896, -2.178], [-3.145, 10.896, -2.178], [1.573, 8.172, -2.178], [-1.573, 8.172, -2.178], [3.145, 5.448, -2.178], [0.0, 5.448, -2.178], [0.0, 0.0, -2.178], [1.573, 2.724, -2.178], [0.0, 10.896, -0.286], [-3.145, 10.896, -0.286], [1.573, 8.172, -0.286], [-1.573, 8.172, -0.286], [3.145, 5.448, -0.286], [0.0, 5.448, -0.286], [0.0, 0.0, -0.286], [1.573, 2.724, -0.286], [-1.573, 11.804, 0.286], [-4.718, 11.804, 0.286], [0.0, 9.08, 0.286], [-3.145, 9.08, 0.286], [1.573, 6.356, 0.286], [-1.573, 6.356, 0.286], [3.145, 3.632, 0.286], [0.0, 3.632, 0.286], [-1.573, 11.804, 2.252], [-4.718, 11.804, 2.252], [0.0, 9.08, 2.252], [-3.145, 9.08, 2.252], [1.573, 6.356, 2.252], [-1.573, 6.356, 2.252], [3.145, 3.632, 2.252], [0.0, 3.632, 2.252], [0.0, 10.896, 2.919], [-3.145, 10.896, 2.919], [1.573, 8.172, 2.919], [-1.573, 8.172, 2.919], [3.145, 5.448, 2.919], [0.0, 5.448, 2.919], [0.0, 0.0, 2.919], [1.573, 2.724, 2.919], [0.005, 10.892, 4.811], [-3.144, 10.895, 4.805], [1.575, 8.168, 4.815], [-1.569, 8.169, 4.817], [3.142, 5.449, 4.816], [0.003, 5.451, 4.81], [-0.0, -0.005, 4.8], [1.57, 2.723, 4.803], [-1.569, 11.801, 5.38], [-4.722, 11.801, 5.375], [0.004, 9.076, 5.396], [-3.143, 9.084, 5.389], [1.569, 6.357, 5.407], [-1.568, 6.349, 5.4], [3.146, 3.623, 5.374], [0.002, 3.636, 5.382], [1.56, 0.905, 7.324], [-1.561, 11.801, 7.332], [3.146, 3.609, 7.324], [-0.0, 3.642, 7.336], [-3.144, 9.098, 7.349], [-1.56, 6.335, 7.364], [0.011, 9.072, 7.36], [1.568, 6.358, 7.384], [-1.559, 2.699, 7.959], [-4.707, 8.172, 7.999], [1.561, 2.713, 7.992], [-1.584, 8.161, 7.996], [-3.148, 10.933, 8.005], [-1.57, 13.607, 8.009], [-3.136, 5.46, 8.055], [0.007, 5.432, 8.076], [3.164, 5.382, 9.826], [-4.686, 8.158, 9.88], [1.543, 2.707, 9.864], [-1.6, 8.155, 9.866], [-3.154, 11.013, 9.89], [4.679, 2.698, 9.898], [-3.152, 5.454, 9.966], [0.098, 5.409, 10.004], [3.106, 3.572, 10.43], [1.689, 6.36, 10.442], [-0.068, 9.058, 10.468], [-3.159, 9.206, 10.432], [-1.502, 11.772, 10.536], [1.496, 0.902, 10.571], [-0.028, 3.551, 10.561], [-1.496, 6.352, 10.613], [-1.76, 9.874, 12.127], [-4.778, 10.053, 12.194], [-1.749, 3.998, 12.287], [0.709, 2.226, 12.462], [3.164, 3.811, 12.552], [-0.786, 7.16, 12.519], [-3.603, 7.512, 12.865], [1.134, 7.119, 13.121], [-3.048, 11.896, 13.738], [0.784, 5.338, 14.123], [-2.471, 5.484, 14.6], [-5.753, 11.096, 14.706], [-3.026, 9.181, 14.988], [-0.949, 2.854, 14.831], [-0.698, 10.509, 14.952], [1.972, 3.144, 15.304], [-0.62, 7.578, 15.873], [-3.124, 11.996, 16.628], [-3.336, 6.864, 16.962], [1.784, 6.102, 16.987], [-0.564, 4.765, 17.002], [-4.89, 9.594, 17.193], [-0.153, 1.291, 17.124], [-1.888, 9.826, 17.596], [1.835, 3.281, 18.21], [-0.669, 7.714, 18.83], [-0.921, 2.55, 19.281], [-2.028, 12.754, 19.406], [-4.356, 11.389, 19.463], [-2.395, 5.235, 19.261], [-3.889, 7.958, 19.434], [0.587, 5.524, 19.736], [-1.876, 9.997, 20.554], [1.735, 3.334, 21.144]]}}], "notes_on_the_results": {"notes": ["in cell 1 the two interfaces together hold much more N than the semiconductor's formula gives, as the search could add and remove atoms; a real contact with less N to draw on could have another barrier", "in its cell the two crystals have mixed, so the interface isn't abrupt: the barrier there is that of the mixed layer found, and not of the contact's own crystal and face, and the interface energy includes the heat of that reaction, as far as this thin cell and short search let it go", "the search could add or remove atoms at the chemical potentials given, as if from a reservoir, and the interface energy includes what that gained; had the two crystals been their only source, with pure elements left over or the alloy's proportions shifted, the same cells would give 1.26 J/m², or less if those elements reacted in turn"]}, "run_times": ["structure search with the learned potential PET-MAD (184 atoms): 805 s on 16 vCPUs (AMD EPYC).", "r²SCAN relaxation in our DFT code (184 atoms): 646 s on 16 vCPUs (AMD EPYC).", "r²SCAN single point in our DFT code (184 atoms): 718 s on 16 vCPUs (AMD EPYC)."]}